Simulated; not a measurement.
{"material": "amorphous Hf₀.₆Tb₀.₄O₁.₈ on monolayer WSe₂", "family": "amorphous insulators on monolayer channels", "design": {"channel": "WSe2", "host": "Hf", "guest": "Tb", "share": 0.4, "nitrogen": 0}, "what": "one cell of amorphous Hf₀.₆Tb₀.₄O₁.₈", "formula": "Hf21Tb14O63", "method": "Quenched from the melt with the learned potential PET-MAD, which also gave the vibrations, and relaxed with its cell in r²SCAN (our DFT code). The gap with vibrations is from one snapshot, so its difference from the gap at rest is noisy. A gap is at Γ. It passes over one filled level for every 20 anions, and up to as many empty ones that are spread over fewer than ten atoms. The optical permittivity is from r²SCAN in VASP.", "check_against_measurements": {"summary": "This method failed its check, against 20 barriers for holes by photoemission on MoS₂ and WS₂ of one or more layers. A change of insulator was 1.31 eV off (root mean square), where 0.5 was allowed and predicting no change gives 1.28. The values were 1.0 eV off, and the worst, one each of TiO₂ and ZnO, 2.5 eV. Three changes of channel on silica were 0.95 eV off, against 0.57. Six conduction edges by internal photoemission were from 0.4 eV too low to 1.4 eV too high. These figures are from before hydrogen was tethered to the anions in the melt. The channel's gap, which the barrier for electrons subtracts, is unchecked, as are the density, the permittivity and the bonds.", "properties": {}}, "known_limit": "Where our DFT code holds a lanthanide's 4f shell in the core, it uses pslibrary's PAW files with an added f projector. That projector was set by agreement with VASP, so a repeat in VASP isn't wholly independent.", "caveats": ["The learned potential treated Tb as Y. DFT has Tb with its 4f shell in the core, so the edges leave out any 4f levels.", "By our own rule, a cell is partly crystallised if its cations' strongest Bragg peak is over half a perfect crystal's. Glassy ones have 0.15 to 0.4 of it, and some lie between.", "The hybrid's gaps of these glasses can miss those of real films by about 2 eV either way. Silica's is 9.9 eV against a measured 8.9 (Afanas'ev and Stesmans, 2000)."], "quench_ps": 13.8, "partly_crystallised": true, "density_g_cm3": 8.936, "optical_permittivity_zz": 4.092, "gap_ev": {"r2scan": 4.515, "hse06": 5.54, "dielectric_dependent_pbe0": 6.235, "dielectric_dependent_pbe0_with_vibrations": 5.889}, "cations": {"Hf": {"anions_around": 6.381, "median_bond_angstrom": 2.101}, "Tb": {"anions_around": 7.357, "median_bond_angstrom": 2.346}}, "largest_force_left_ev_angstrom": 0.011, "structure_from_learned_potential": {"lattice_angstrom": [[10.872, 0.0, 0.0], [0.0, 10.872, 0.0], [0.0, 0.0, 10.872]], "sites_fractional": [["O", 0.5428, 0.6245, 0.359], ["Hf", 0.6444, 0.1009, 0.379], ["Hf", 0.405, 0.5699, 0.4776], ["Hf", 0.6477, 0.374, 0.6621], ["O", 0.7174, 0.7487, 0.4955], ["O", 0.4456, 0.4271, 0.2346], ["O", 0.5206, 0.4344, 0.5227], ["Hf", 0.8863, 0.2429, 0.8844], ["Hf", 0.6993, 0.7104, 0.0784], ["Tb", 0.8811, 0.8888, 0.8704], ["O", 0.5057, 0.4097, 0.7927], ["O", 0.7489, 0.8887, 0.7025], ["Hf", 0.3772, 0.259, 0.2154], ["Tb", 0.6507, 0.0937, 0.0434], ["O", 0.807, 0.4286, 0.2653], ["O", 0.0105, 0.2669, 0.0404], ["O", 0.9873, 0.7045, 0.8377], ["O", 0.56, 0.5629, 0.0377], ["Hf", 0.9333, 0.5644, 0.204], ["O", 0.1774, 0.5877, 0.6958], ["Tb", 0.135, 0.0973, 0.0291], ["Hf", 0.1433, 0.4171, 0.021], ["O", 0.7759, 0.3862, 0.5247], ["O", 0.0272, 0.1026, 0.552], ["O", 0.743, 0.1865, 0.2505], ["Tb", 0.3908, 0.2497, 0.8862], ["O", 0.7926, 0.8724, 0.0733], ["O", 0.4065, 0.8433, 0.3444], ["O", 0.4862, 0.1929, 0.3578], ["Hf", 0.1073, 0.7532, 0.6931], ["O", 0.9932, 0.0864, 0.2037], ["O", 0.0332, 0.9119, 0.0298], ["Tb", 0.8846, 0.9129, 0.5316], ["O", 0.7984, 0.5461, 0.0631], ["O", 0.0455, 0.9072, 0.3661], ["O", 0.7794, 0.1002, 0.5137], ["Hf", 0.3862, 0.9008, 0.5209], ["O", 0.2405, 0.2754, 0.3543], ["O", 0.5767, 0.9442, 0.4782], ["O", 0.7458, 0.695, 0.8926], ["O", 0.0291, 0.735, 0.2106], ["Tb", 0.3994, 0.6208, 0.18], ["O", 0.6514, 0.584, 0.6647], ["O", 0.2687, 0.2469, 0.6968], ["O", 0.5003, 0.9647, 0.0214], ["Hf", 0.9337, 0.9064, 0.2026], ["O", 0.78, 0.2766, 0.0399], ["O", 0.7723, 0.6831, 0.2545], ["Hf", 0.4107, 0.9317, 0.177], ["O", 0.2579, 0.2721, 0.0697], ["O", 0.2832, 0.0647, 0.2045], ["Tb", 0.3981, 0.8936, 0.8715], ["O", 0.2803, 0.0689, 0.8864], ["O", 0.2183, 0.8097, 0.5386], ["O", 0.9906, 0.7367, 0.5416], ["O", 0.796, 0.0729, 0.8942], ["O", 0.0034, 0.5658, 0.3845], ["O", 0.2688, 0.4367, 0.5313], ["Hf", 0.8864, 0.557, 0.8918], ["O", 0.5135, 0.2425, 0.0865], ["O", 0.2891, 0.0589, 0.5188], ["O", 0.7935, 0.9235, 0.332], ["O", 0.8018, 0.2425, 0.7134], ["O", 0.5137, 0.7252, 0.8199], ["Hf", 0.6099, 0.7694, 0.6571], ["Tb", 0.7239, 0.5549, 0.4336], ["Hf", 0.6269, 0.8181, 0.3401], ["Tb", 0.6574, 0.0738, 0.714], ["O", 0.4815, 0.9304, 0.6882], ["Hf", 0.1178, 0.414, 0.4044], ["Tb", 0.1578, 0.066, 0.7109], ["O", 0.004, 0.4109, 0.8387], ["Hf", 0.9002, 0.2426, 0.5471], ["O", 0.0069, 0.9179, 0.7099], ["Hf", 0.1061, 0.7299, 0.399], ["O", 0.2501, 0.4084, 0.8744], ["Hf", 0.5882, 0.5618, 0.8519], ["O", 0.5842, 0.9908, 0.2412], ["O", 0.7464, 0.4444, 0.8323], ["Hf", 0.908, 0.2651, 0.2012], ["O", 0.5513, 0.7691, 0.1677], ["O", 0.988, 0.2637, 0.375], ["O", 0.5566, 0.1425, 0.8624], ["O", 0.0405, 0.3705, 0.5744], ["O", 0.056, 0.416, 0.212], ["O", 0.3146, 0.8059, 0.0821], ["Tb", 0.6426, 0.3972, 0.1368], ["O", 0.2566, 0.6075, 0.3579], ["O", 0.4469, 0.7201, 0.5701], ["O", 0.2173, 0.8209, 0.8267], ["Tb", 0.3848, 0.2593, 0.5278], ["Tb", 0.1427, 0.7342, 0.0064], ["Hf", 0.1665, 0.4113, 0.7104], ["O", 0.0351, 0.1415, 0.8457], ["O", 0.2452, 0.5619, 0.0737], ["O", 0.0164, 0.5653, 0.0296], ["O", 0.5667, 0.2154, 0.6066], ["Tb", 0.1327, 0.0947, 0.3749]]}, "structure_after_r2scan": {"lattice_angstrom": [[10.565, -0.098, 0.154], [-0.098, 11.006, 0.001], [0.154, 0.001, 11.159]], "sites_fractional": [["O", 0.5285, 0.6238, 0.3676], ["Hf", 0.6533, 0.0894, 0.3673], ["Hf", 0.3942, 0.577, 0.4939], ["Hf", 0.6471, 0.3912, 0.6778], ["O", 0.7147, 0.7411, 0.4931], ["O", 0.4547, 0.4205, 0.226], ["O", 0.5218, 0.4488, 0.533], ["Hf", 0.8884, 0.2445, 0.8807], ["Hf", 0.6997, 0.7125, 0.0841], ["Tb", 0.8819, 0.8869, 0.869], ["O", 0.4912, 0.4328, 0.8011], ["O", 0.7533, 0.8939, 0.6985], ["Hf", 0.3885, 0.25, 0.2149], ["Tb", 0.6527, 0.0789, 0.0463], ["O", 0.8035, 0.42, 0.255], ["O", 0.019, 0.2707, 0.035], ["O", 0.9934, 0.6995, 0.8344], ["O", 0.5589, 0.5746, 0.0402], ["Hf", 0.9358, 0.5605, 0.2006], ["O", 0.1945, 0.587, 0.6836], ["Tb", 0.1382, 0.1003, 0.0217], ["Hf", 0.1639, 0.414, 0.0336], ["O", 0.7666, 0.3862, 0.5282], ["O", 0.015, 0.1006, 0.5488], ["O", 0.7572, 0.1655, 0.2372], ["Tb", 0.3932, 0.251, 0.853], ["O", 0.7929, 0.8778, 0.0791], ["O", 0.4054, 0.8408, 0.3521], ["O", 0.5012, 0.1946, 0.3634], ["Hf", 0.1175, 0.7512, 0.6939], ["O", 0.0049, 0.0863, 0.2002], ["O", 0.0387, 0.9102, 0.0273], ["Tb", 0.888, 0.9152, 0.5325], ["O", 0.8021, 0.5527, 0.0645], ["O", 0.0499, 0.904, 0.3628], ["O", 0.7635, 0.1082, 0.5156], ["Hf", 0.3875, 0.905, 0.5208], ["O", 0.2435, 0.2783, 0.3515], ["O", 0.5809, 0.9401, 0.4728], ["O", 0.7511, 0.702, 0.9014], ["O", 0.0232, 0.7316, 0.2079], ["Tb", 0.3979, 0.6175, 0.1943], ["O", 0.6565, 0.593, 0.6791], ["O", 0.2605, 0.254, 0.6882], ["O", 0.4962, 0.944, 0.0311], ["Hf", 0.9408, 0.9066, 0.2], ["O", 0.7862, 0.2733, 0.0351], ["O", 0.7647, 0.6757, 0.2544], ["Hf", 0.4048, 0.9226, 0.1858], ["O", 0.2744, 0.2687, 0.0686], ["O", 0.2901, 0.067, 0.2107], ["Tb", 0.4093, 0.9187, 0.8629], ["O", 0.2748, 0.0737, 0.8702], ["O", 0.2185, 0.806, 0.5339], ["O", 0.9888, 0.7351, 0.5454], ["O", 0.792, 0.0716, 0.8857], ["O", 0.9911, 0.563, 0.3813], ["O", 0.2669, 0.4321, 0.5268], ["Hf", 0.8877, 0.556, 0.8941], ["O", 0.5294, 0.2306, 0.0943], ["O", 0.2893, 0.0615, 0.5176], ["O", 0.7972, 0.9215, 0.3336], ["O", 0.7974, 0.2521, 0.7154], ["O", 0.5179, 0.7439, 0.819], ["Hf", 0.6128, 0.7733, 0.654], ["Tb", 0.7147, 0.5466, 0.4268], ["Hf", 0.6247, 0.8108, 0.343], ["Tb", 0.6584, 0.081, 0.7169], ["O", 0.486, 0.9406, 0.6782], ["Hf", 0.119, 0.4173, 0.4013], ["Tb", 0.1544, 0.0709, 0.7014], ["O", 0.9826, 0.4116, 0.8149], ["Hf", 0.8918, 0.2477, 0.5424], ["O", 0.0161, 0.9127, 0.7089], ["Hf", 0.0989, 0.7281, 0.4007], ["O", 0.2297, 0.3957, 0.8694], ["Hf", 0.5788, 0.581, 0.8583], ["O", 0.5831, 0.9829, 0.2402], ["O", 0.7305, 0.4521, 0.8477], ["Hf", 0.9125, 0.262, 0.1958], ["O", 0.548, 0.7651, 0.1771], ["O", 0.9823, 0.2642, 0.3717], ["O", 0.5385, 0.1086, 0.872], ["O", 0.0368, 0.3714, 0.5675], ["O", 0.0652, 0.4184, 0.2125], ["O", 0.2936, 0.7951, 0.1208], ["Tb", 0.6447, 0.4004, 0.1176], ["O", 0.2469, 0.598, 0.3657], ["O", 0.4453, 0.727, 0.5772], ["O", 0.2294, 0.8131, 0.826], ["Tb", 0.39, 0.2666, 0.5242], ["Tb", 0.1505, 0.7295, 0.0025], ["Hf", 0.1568, 0.4137, 0.7063], ["O", 0.0332, 0.14, 0.8449], ["O", 0.2656, 0.5612, 0.0609], ["O", 0.0254, 0.5536, 0.0238], ["O", 0.5378, 0.2389, 0.6616], ["Tb", 0.1333, 0.0983, 0.3717]]}, "run_times": ["r²SCAN and HSE06 on the channel in our DFT code, 2 runs (3 to 12 atoms): 24 to 45 s each on 16 vCPUs (AMD EPYC, Intel Xeon).", "melt, quench and vibrations of the glass with PET-MAD, 6 runs (98 atoms): 1,477 to 5,778 s each on 4 vCPUs (AMD EPYC).", "r²SCAN relaxation of the glass in our DFT code, 6 runs (98 atoms): 142 to 826 s each on 16 vCPUs (AMD EPYC, Intel Xeon).", "levels of the glass in our DFT code, once with HSE06 and twice with dielectric-dependent PBE0, 6 runs (98 atoms): 425 to 675 s each on 16 vCPUs (AMD EPYC).", "melt and quench of the film with PET-MAD, 16 runs (124 atoms): 1,790 to 3,581 s each on 4 vCPUs (AMD EPYC).", "relaxation of the sheet on the film with PET-MAD and D3, 16 runs (160 atoms): 363 to 1,003 s each on 4 vCPUs (AMD EPYC).", "r²SCAN+rVV10 relaxation of the stack in our DFT code, 16 runs (160 atoms): 100 to 178 s each on 16 vCPUs (AMD EPYC, Intel Xeon)."]}